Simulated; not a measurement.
{"formula": "Li2YScPd2Sn2", "space_group": "P-4m2", "property": "band gap", "method": {"name": "HSE06, without phonons or spin–orbit coupling, but for the values that name the coupling", "program": "dft", "known_error": "In our tests on nine compounds of Pd, Pt or Ir without moments, none an oxide, fluoride or chloride, HSE06 missed the measured gap by 0.3 eV on average, either way."}, "notes": ["HSE06's band edges were sought on its k-mesh, at points where the ground state's bands lie at or near their edges, and where its own levels pointed to a narrower gap. So a place that symmetry doesn't fix is usually taken from those bands, and is only rough.", "The change that spin–orbit coupling makes to the gap is from HSE06 made self-consistent with it.", "Coordinates of k are in the reciprocal axes of the conventional cell."], "structure": {"cell": {"a": 4.67, "c": 6.621}, "sites": [["Li", "2g", 0, 0.5, 0.2647], ["Y", "1a", 0, 0, 0], ["Sc", "1c", 0.5, 0.5, 0.5], ["Pd", "2g", 0, 0.5, 0.7363], ["Sn", "1b", 0.5, 0.5, 0], ["Sn", "1d", 0, 0, 0.5]], "relaxed_in": "r²SCAN", "starting_structure": "a calculated one from the Open Quantum Materials Database"}, "values": {"band_gap_eV": 0.38, "gap_type": "indirect", "valence_top_at": "near k = (0.21, 0, 0)", "conduction_bottom_at": "Z", "least_direct_gap_eV": 0.63, "least_direct_gap_at": "Γ", "band_gap_with_spin_orbit_eV": 0.38, "least_direct_gap_with_spin_orbit_eV": 0.61}, "ground_state": {"method": "r²SCAN", "program": "dft", "energy_above_hull_meV_per_atom": 6, "band_gap_eV": 0.33, "band_gap_with_spin_orbit_eV": 0.33, "magnetic_order": "none"}, "run_times": {"this_property": ["HSE06 single point with band energies, 2 runs (8 atoms): 9 s (32 k-points, bands at 1 k-point) and 28 s (108 k-points, bands at 5 k-points) on 16 vCPUs (Intel Xeon).", "HSE06+SOC single point with band energies (8 atoms, 32 k-points, bands at 1 k-point): 86 s on 16 vCPUs (Intel Xeon).", "Together these used 33 vCPU-minutes."]}}